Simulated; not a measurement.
{"formula": "Na2MnBr6", "space_group": "P2_1/c", "property": "refractive index and optical absorption", "method": {"name": "r²SCAN+U+rVV10 by independent particles, moved to HSE06's gap, without excitons, local fields, phonons or spin–orbit coupling", "program": "dft", "known_error": "We have no test on magnets, and in our tests on 54 other crystals with direct gaps over 1.2 eV, it missed the refractive index measured below the gap by 3% on average."}, "notes": ["In a magnet one shift for all transitions is crude, and those within an ion's own shell, which colour many such crystals, are missing.", "HSE06 can hold up moments and open a false gap in a compound that is really a metal, as many with one d electron or a mixed valence are.", "The onsets share the error of HSE06's gap. In our tests on 44 magnetic insulators of 3d metals, HSE06 missed the measured gap, mostly an edge of absorption, by 0.7 eV on average, and was usually too wide.", "The remaining notes are on the crystal's structure and ground state.", "In our tests on five chlorides and bromides, the gap in r²SCAN with a U was up to 1.5 eV too narrow.", "r²SCAN+U+rVV10 can choose the wrong magnetic order, or give one to a crystal that really has none."], "values": {"refractive_index_at_long_wavelengths": 2.59, "electronic_permittivity": 6.72, "refractive_index_at_589_nm": 1.74, "refractive_index_at_589_nm_by_polarisation": {"at 11° from c": 1.56, "along b": 1.75, "at 23° from a": 1.89}, "birefringence_at_long_wavelengths": 0.088, "birefringence_at_589_nm": 0.33, "abbe_number": null, "onset_of_direct_absorption_at_1_per_μm_eV": 1.25, "onset_above_band_gap_eV": 0.17, "onset_of_direct_absorption_at_10_per_μm_eV": 1.37, "direct_absorption_at_589_nm_per_μm": 19, "efficiency_of_an_ideal_solar_cell_0.5_μm_thick_by_direct_absorption_percent": 27.7}, "structure": {"cell": {"a": 6.775, "b": 7.109, "c": 11.84, "beta": 123.87}, "sites": [["Na", "4e", 0.2906, 0.0915, 0.7582], ["Mn", "2a", 0, 0, 0], ["Br", "4e", 0.1313, 0.0165, 0.2416], ["Br", "4e", 0.2288, 0.7045, 0.0484], ["Br", "4e", 0.352, 0.1892, 0.0547]], "relaxed_in": "r²SCAN+U+rVV10 (U = 1.7 eV on Mn)", "starting_structure": "a calculated one from the Alexandria database"}, "ground_state": {"method": "r²SCAN+U+rVV10", "program": "dft", "energy_above_hull_meV_per_atom": 71, "magnetic_order": "ferromagnetic"}, "notes_on_the_results": {"notes": ["Every transition is moved up by 0.50 eV, which makes the least direct gap 1.10 eV, as in HSE06. The band gap in HSE06 is 1.07 eV, and without phonons nothing is absorbed between the two.", "The transition across r²SCAN+U+rVV10's least direct gap, at Γ, is weak: its Kane energy 2|p|²/m is 0.02 eV, as a mean over polarisations. The first transition at that point whose mean Kane energy is 1 eV or more lies 2.61 eV higher.", "The polarisations' onsets lie close together: their spread, from where one reaches 1 per μm to where all do, is 0.07 eV.", "Up to 8 eV, the mean ε₂, smoothed by 0.1 eV, has peaks of 11 at 1.6 eV, 5.2 at 4.0 eV and 1.3 at 6.6 eV.", "Light of 589 nm lies above the direct gap, so the index there is the real part of a complex one, which we haven't tested and which can change fast with the wavelength. The mean index doesn't rise from 656 nm to 486, where it is 1.58 and 1.54, so it has no Abbe number.", "Sunlight (AM1.5G) offers 44.7 mA/cm² above the band gap of 1.07 eV, of which a film 500 nm thick on a mirror, with no reflection at its front, absorbs 38.6. With only the radiative loss of a perfect absorber with that gap, a film's efficiency would be 27.7%."]}, "run_times": {"this_property": ["HSE06 single point with band energies (18 atoms, 18 k-points, bands at 7 k-points, spin-polarised): 72 s on 16 vCPUs (Intel Xeon).", "r²SCAN+U+rVV10 single point with independent-particle optics (18 atoms, 128 k-points, 174 bands, k·p interpolation between the k-points, spin-polarised): 2.6 min on 16 vCPUs (Intel Xeon).", "r²SCAN+U+rVV10 single point with independent-particle optics (18 atoms, 128 k-points, 1 k-point for the optics, 38 empty bands, spin-polarised): 2.3 min on 16 vCPUs (Intel Xeon).", "Together these used 97 vCPU-minutes."]}}